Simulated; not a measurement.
{"formula": "SnGe3Te4", "space_group": "R3m", "property": "core-level shift in X-ray photoemission", "of": {"line": "Te 3d", "reference": "NiTe₂, in space group 164"}, "method": {"name": "r²SCAN without spin–orbit coupling, with a core electron taken out of one atom in a supercell of 32 atoms, and the valence electrons relaxed (ΔSCF). Our own script subtracts the reference crystal's result", "program": "VASP 6.6.1, with our DFT code and pydefect 0.10.1 for a charged supercell's images", "known_error": "In our tests on 31 lines of mostly covalent crystals with a gap and no oxygen or halogen, it missed the measured shifts by 0.3 eV on average, usually too high, and by about 0.9 in diamond, AlN and ZnS, while in ionic oxides most shifts were about 1 eV too high."}, "notes": ["The hole leaves the supercell charged. The screening part includes a correction of +0.06 eV for its periodic images, with the electrons' permittivity of 31.7 to 37.7 that our DFT code gives in r²SCAN.", "Counted from the valence band's top, as the known error's measurements of such crystals are too, a shift tells as much of that top as of the atom's charge. Counted from the Fermi level, as most spectra are, the line would lie higher by up to that top's real distance from the conduction band. The top is r²SCAN's, whose error differs between kinds of state, so a small shift between two crystals with unlike tops may be the functional's.", "If the valence band's top is mainly of the p states of Te, spin–orbit coupling would raise it, and the shift with it, by tenths of an eV.", "The sites of Te are numbered as the structure lists them, and a value without a site is the mean over its atoms.", "A positive shift is a higher binding energy than the reference's. The initial-state part is from the level's depth in the ground state, and the screening part is positive where the hole is screened less well than in the reference. Satellites, vibrations and surfaces are left out.", "The level's depth is from the crystal's own cell, and the screening part from two runs of the supercell with the same settings, with the hole and without. There the hole's atom is a species of its own, and the others may have softer PAW files.", "The reference was calculated at its measured structure.", "The remaining notes are on the crystal's structure and ground state.", "The ground state's two gaps alone don't show whether spin–orbit coupling has inverted the bands."], "caution": "The crystal's structure or ground state is in some doubt; see the notes after the results.", "values": {"binding_energy_from_the_valence_band_top_eV": 573.09, "binding_energy_shift_eV": 0.47, "initial_state_part_eV": 0.08, "screening_part_eV": 0.4, "binding_energy_from_the_valence_band_top_by_site_eV": {"Te1": 573.12, "Te2": 573.09}, "binding_energy_shift_by_site_eV": {"Te1": 0.5, "Te2": 0.47}, "initial_state_part_by_site_eV": {"Te1": 0.11, "Te2": 0.06}, "screening_part_by_site_eV": {"Te1": 0.39, "Te2": 0.4}, "counted_from": "the valence band's top", "reference_counted_from": "the Fermi level"}, "structure": {"cell": {"a": 8.494, "c": 11.069}, "sites": [["Sn", "3a", 0, 0, 0], ["Ge", "9b", 0.1666, 0.8334, 0.315], ["Te", "3a", 0, 0, 0.5189], ["Te", "9b", 0.1694, 0.8306, 0.8517]], "relaxed_in": "r²SCAN+rVV10", "starting_structure": "an ordered model of a disordered alloy, made by putting other elements into a structure from the Materials Project or the Crystallography Open Database and relaxing it with the learned potential PET-OMat"}, "ground_state": {"method": "r²SCAN+rVV10", "program": "our DFT code", "energy_above_hull_meV_per_atom": 38, "magnetic_order": "none"}, "repeats": [{"of": "a core-hole calculation", "report": ["Binding energies of Te 3d5/2 by our DFT code in r²SCAN, with a hole in the same supercell and on the same scale: Te1 573.10, Te2 573.09 eV. Their zero is corrected by VASP's finer mesh of k-points, so this doesn't check where that lies. Less VASP's initial-state estimate, they leave a mean screening shift of +0.40 eV. Whether the crystal is treated as a metal is taken from VASP.", "The second screening shift is our DFT code's whole shift less VASP's initial-state estimate, so it includes any difference between the codes' ground-state levels."], "run_times": {"this_calculation": ["Our DFT code, r²SCAN ΔSCF core-level binding energy from a ground state and a core-hole run, 3 runs: from 25 s (32 atoms, 2×2×2 k-mesh) to 3.3 min (54 atoms, 25 k-points) on 16 vCPUs (AMD EPYC), summing to 4.2 min."]}}], "notes_on_the_results": {"notes": ["The remaining notes are on the crystal's structure and ground state.", "In r²SCAN+rVV10, a gap as narrow as this crystal's is often half the real one, or less."]}, "run_times": {"this_property": ["Our DFT code, r²SCAN DFPT permittivity and Born charges with their ground state (8 atoms, 175 k-points, 432-point k-mesh for the density and further k-points of its own for the field's response): 2.5 min on 16 vCPUs (AMD EPYC).", "pydefect, image-charge correction: 1 s on 4 vCPUs (Intel Xeon).", "Its runs, timed or not, include those on its reference."]}}